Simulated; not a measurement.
{"formula": "Sr2IrAuAl4", "space_group": "Amm2", "property": "Mössbauer parameters", "of": {"nucleus": "197Au"}, "method": {"name": "r²SCAN", "program": "dft", "known_error": "Those of linear gold(I) were 11 to 38% too small, and those of square-planar gold(III) up to 1.9 mm/s off, most of all where the measured one is near zero."}, "notes": ["Spin–orbit coupling is left out, which can move the gradients at and beside Ir and Au. In our tests it moved some heavy elements' by next to nothing, and Bi's in Bi₂Se₃ by over half.", "The line was fitted to shifts from −1.47 to +2.45 mm/s, so one outside that range may be further off."], "structure": {"cell": {"a": 7.4, "b": 4.238, "c": 11.562}, "sites": [["Sr", "2a", 0, 0, 0], ["Sr", "2b", 0.5, 0, 0.0981], ["Ir", "2a", 0, 0, 0.2667], ["Au", "2b", 0.5, 0, 0.825], ["Al", "4c", 0.1803, 0, 0.7282], ["Al", "4c", 0.301, 0, 0.3686]], "relaxed_in": "r²SCAN", "starting_structure": "a calculated one from the Open Quantum Materials Database"}, "values": {"sites": {"Au": {"isomer_shift_mm_per_s": null, "quadrupole_splitting_mm_per_s": 1.75, "Vzz_1e21_V_per_m2": 15.8, "asymmetry": 0.52, "Vzz_axis": "along c"}}}, "ground_state": {"method": "r²SCAN", "program": "dft", "energy_above_hull_meV_per_atom": 32, "magnetic_order": "none"}, "notes_on_the_results": {"notes": ["The parameters are for atoms at rest. Velocities are for the γ ray of 77.3 keV. The splitting has the sign of eQVzz, for the ground level's tabulated quadrupole moment Q of +547 mb (Stone, IAEA, INDC(NDS)-0833, 2021).", "At Au the isomer shift comes out as +5.66 mm/s.", "By Löwdin's projections in the DFT code, Au's d orbitals hold 9.53 electrons, and dxy + dx²−y² − (dxz + dyz)/2 − dz² is −0.07, with z along the axis of Vzz. These counts move charge from anions to cations, so they compare only between sites with like neighbours, and to about 0.03 electron. A positive imbalance makes Vzz more positive, but uneven p orbitals, which aren't counted, often outweigh it.", "The isomer shift is against a source in Pt, from the density at the nucleus by a straight line that is fitted to the measured shifts of 12 sites. It misses those by nearly a fifth of their range, so the shift isn't given as a value."]}, "run_times": {"this_property": ["r²SCAN single point with electric field gradients (8 atoms, 2,240 k-points): 4.3 min on 4 vCPUs (Intel Xeon).", "r²SCAN single point with electric field gradients on a coarser k-mesh as a check (8 atoms, 1,120 k-points): 66 s on 4 vCPUs (Intel Xeon).", "r²SCAN single point (8 atoms, 540 k-points): 34 s on 4 vCPUs (AMD EPYC).", "Together these used 24 vCPU-minutes."]}}